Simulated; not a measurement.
{"formula": "LaRu2Si2", "space_group": "I4/mmm", "property": "plasma frequency and Fermi velocity", "method": {"name": "r²SCAN", "program": "The DFT code and BoltzTraP2 26.3.1", "known_error": "In our tests on 28 metals, its plasma frequencies missed the measured ones by 13% in the median and were mostly too high, most of all in the magnets Fe and FeSn, at 1.7 and 2.6 times the measured."}, "notes": ["BoltzTraP2 interpolated the bands from 210 irreducible k-points. The sums over the Fermi surface are at 300 K, without spin–orbit coupling. The plasma frequency is Drude's, unscreened. All electrons are taken to have one mean free path λ, which isn't calculated. Correlations that make electrons heavier are left out."], "structure": {"cell": {"a": 4.228, "c": 10.001}, "sites": [["La", "2a", 0, 0, 0], ["Ru", "4d", 0, 0.5, 0.25], ["Si", "4e", 0, 0, 0.3583]], "relaxed_in": "r²SCAN", "starting_structure": "a calculated one from the Materials Project"}, "values": {"plasma_frequency_eV": 4.19, "rms_fermi_velocity_1e5_m_per_s": 5.73, "resistivity_times_mean_free_path_1e-16_ohm_m2": 16.8, "lowest_plasma_frequency_eV": 3.37, "highest_plasma_frequency_eV": 5.49, "resistivity_times_mean_free_path_along_best_axis_1e-16_ohm_m2": 10.3, "resistivity_times_mean_free_path_along_worst_axis_1e-16_ohm_m2": 24.7}, "ground_state": {"method": "r²SCAN", "program": "dft", "energy_above_hull_meV_per_atom": 0, "magnetic_order": "none"}, "notes_on_the_results": {"notes": ["The plasma frequency is 3.37 eV in the ab plane and 5.49 along c, with a root mean square of 4.19.", "The resistivity times λ is 24.7 × 10⁻¹⁶ Ω m² in the ab plane and 10.3 along c, with a harmonic mean of 16.8."]}, "run_times": {"this_property": ["r²SCAN single point with band energies, 3 runs (5 atoms, 512 k-points): from 12 s (bands at 320 k-points) to 22 s (bands at 210 k-points) on 4 vCPUs, summing to 50 s.", "BoltzTraP2, band interpolation and Boltzmann transport, 2 runs (5 atoms, 5 bands): 5 s (89 irreducible k-points) and 7 s (210 irreducible k-points) on 4 vCPUs (Intel Xeon).", "Together these used 4.1 vCPU-minutes."]}}